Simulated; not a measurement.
{"formula": "LaCoN3", "space_group": "Cmmm", "property": "orbital make-up of the electronic states", "method": {"name": "r²SCAN, with Löwdin's projections of the states", "program": "our DFT code", "known_error": "In our tests on 61 crystals, our DFT code and VASP agreed within 0.05 eV on a centre and 1 point on a share nine times in ten, but another choice of orbitals often changes a share by 10 to 60% of itself, and typically moves a centre by 0.1 eV, or by 0.3 for an early metal's d and 0.7 for a metal's p."}, "notes": ["Our DFT code projects the states on free atoms' orbitals, made orthogonal by Löwdin's method, and our own script averages over energy, so counts and shares are approximate.", "A shell's centre is the mean energy of the middle 80% of its filled states, over all its element's atoms, and its marks are the means around their 10% and 90% points. Its count includes its share of the bonds, so a formally empty shell has one too.", "What a shell has below the lowest energy that is counted, as in the 2s bands of N, O and F, is left out, so its count can be short.", "Energies are from the Fermi level, and states are counted down to −12 eV. A shell may have gaps between its marks, so its centre is a mean and needn't be a level. Weight in a distant band can pull a mark far out, and the centre too.", "Densities of states are of both spins, and are converged to about 5%, except beside narrow peaks and in dips. Those at the Fermi level are averaged over about 0.1 eV, so beside a steep edge they take in its tail.", "The rest of the states lies in shells that aren't named, such as most elements' outer s, or in no orbital, as between the atoms. Most metals' empty p shells aren't projected on, so their neighbours' counts and shares take in part of that weight.", "The d shell of La is wide enough to take in part of the neighbours' states, so its weight in the filled states and at the Fermi level can be too high.", "The f shell of La is empty in the free atom, so its count is mixed in from other states, and its weight in the filled states and at the Fermi level depends much on the projection.", "The remaining notes are on the crystal's structure and ground state.", "r²SCAN can give a metal moments that are too large, or that the real one lacks, and can choose the wrong order.", "r²SCAN puts the magnetic metals Cr, Fe and Co too low in energy beside many of their compounds, so this crystal's energy above the hull may be too high."], "caution": "The crystal's structure or ground state is in some doubt; see the notes after the results.", "structure": {"cell": {"a": 5.486, "b": 13.352, "c": 3.526}, "sites": [["La", "4i", 0, 0.1582, 0], ["Co", "4j", 0, 0.3525, 0.5], ["N", "4f", 0.25, 0.25, 0.5], ["N", "8q", 0.2241, 0.4543, 0.5]], "relaxed_in": "r²SCAN", "starting_structure": "a calculated one from the Alexandria database"}, "values": {"filled_shells": {"La 5d": {"electrons_per_atom": 1.5, "centre_eV": -2.95, "lower_mark_eV": -7.1, "upper_mark_eV": -0.7}, "La 4f": {"electrons_per_atom": 0.2, "centre_eV": -2.02, "lower_mark_eV": -5.5, "upper_mark_eV": -0.3}, "Co 3d": {"electrons_per_atom": 7.5, "centre_eV": -1.92, "lower_mark_eV": -4.9, "upper_mark_eV": -0.4}, "N 2p": {"electrons_per_atom": 3.6, "centre_eV": -4.94, "lower_mark_eV": -8.4, "upper_mark_eV": -1.0}}, "states_at_the_fermi_level_per_eV_per_atom": 0.19, "mean_states_per_eV_per_atom_in_ranges_from_the_fermi_level": {"−1.5 to 0 eV": 0.77, "−0.3 to 0 eV": 0.59, "0 to 0.3 eV": 0.14, "0 to 1.5 eV": 0.31}, "shares_at_the_fermi_level_percent": {"Co 3d": 44, "N 2p": 40, "La 5d": 7, "La 4f": 3, "the rest": 6}, "states_at_the_fermi_level_per_eV_per_atom_of_its_element": {"La 5d": 0.067, "La 4f": 0.028, "Co 3d": 0.42, "N 2p": 0.13}}, "ground_state": {"method": "r²SCAN", "program": "our DFT code", "energy_above_hull_meV_per_atom": 63, "magnetic_order": "antiferromagnetic"}, "notes_on_the_results": {"notes": ["Within 1.5 eV of the Fermi level the density of states, per eV and atom and averaged over about 0.1 eV, is highest (1.00) at −0.85 eV. It stays above half of that from −2.48 to −0.12 eV, which reaches beyond those 1.5 eV. Within 1.5 eV of the Fermi level it is lowest (0.13) at +0.15 eV.", "The remaining notes are on the crystal's structure and ground state.", "Another structure of this formula, one from the Materials Project in space group C2/m, lies 27 meV per atom below the crystal.", "The ground state's bands, in r²SCAN, touch or overlap only slightly, and that functional can close a real gap."]}, "run_times": {"this_property": ["Our DFT code, r²SCAN single point with density of states (20 atoms, 7×7×7 k-mesh, 13×13×13 k-mesh for the density of states, spin-polarised): 2.4 min on 16 vCPUs (Intel Xeon)."]}}